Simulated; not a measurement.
{"formula": "Rb2NaScBi2", "space_group": "Ibam", "property": "orbital make-up of the electronic states", "method": {"name": "r²SCAN+rVV10, with Löwdin's projections of the states", "program": "our DFT code", "known_error": "In our tests on 61 crystals, our DFT code and VASP agreed within 0.05 eV on a centre and 1 point on a share nine times in ten, but another choice of orbitals often changes a share by 10 to 60% of itself, and typically moves a centre by 0.1 eV, or by 0.3 for an early metal's d and 0.7 for a metal's p."}, "notes": ["Our DFT code projects the states on free atoms' orbitals, made orthogonal by Löwdin's method, and our own script averages over energy, so counts and shares are approximate.", "A shell's centre is the mean energy of the middle 80% of its filled states, over all its element's atoms, and its marks are the means around their 10% and 90% points. Its count includes its share of the bonds, so a formally empty shell has one too.", "Energies are from the valence-band top, and states are counted down to −17 eV. A shell may have gaps between its marks, so its centre is a mean and needn't be a level. Weight in a distant band can pull a mark far out, and the centre too.", "The shares of the highest filled and the lowest empty state are means over any states that are degenerate with them. Those within 0.3 eV can differ, since a flatter band nearby can outweigh that state.", "The rest of the states lies in shells that aren't named, such as most elements' outer s, or in no orbital, as between the atoms. Most metals' empty p shells aren't projected on, so their neighbours' counts and shares take in part of that weight.", "The d shell of Sc is wide enough to take in part of the neighbours' states, so its weight in the filled states can be too high.", "These states are calculated without spin–orbit coupling, which would split Bi 6p and Rb 4p.", "The remaining notes are on the crystal's structure and ground state.", "With spin–orbit coupling a gap in r²SCAN+rVV10 is usually too narrow, so it needn't be nearer the real one than the gap without."], "caution": "The crystal's structure or ground state is in some doubt; see the notes after the results.", "structure": {"cell": {"a": 7.416, "b": 16.753, "c": 7.325}, "sites": [["Rb", "8j", 0.2209, 0.176, 0], ["Na", "4a", 0, 0, 0.25], ["Sc", "4b", 0.5, 0, 0.25], ["Bi", "8j", 0.2177, 0.402, 0]], "relaxed_in": "r²SCAN+rVV10", "starting_structure": "a calculated one from the Alexandria database"}, "values": {"filled_shells": {"Rb 4p": {"electrons_per_atom": 6.0, "centre_eV": -12.1, "lower_mark_eV": -12.2, "upper_mark_eV": -12.0}, "Sc 3d": {"electrons_per_atom": 1.6, "centre_eV": -1.11, "lower_mark_eV": null, "upper_mark_eV": -0.6}, "Bi 6s": {"electrons_per_atom": 1.8, "centre_eV": -9.79, "lower_mark_eV": -10.0, "upper_mark_eV": -9.6}, "Bi 6p": {"electrons_per_atom": 4.4, "centre_eV": -1.2, "lower_mark_eV": -2.2, "upper_mark_eV": -0.6}}, "shares_within_0.3_eV_of_the_valence_band_top_percent": {"Bi 6p": 90, "Sc 3d": 4, "the rest": 5}, "shares_within_0.3_eV_of_the_conduction_band_bottom_percent": {"Sc 3d": 82, "Bi 6p": 3, "Bi 6s": 1, "the rest": 14}, "shares_of_the_highest_filled_state_percent": {"Bi 6p": 95, "the rest": 5}, "shares_of_the_lowest_empty_state_percent": {"Sc 3d": 70, "the rest": 29}}, "ground_state": {"method": "r²SCAN+rVV10", "program": "our DFT code", "energy_above_hull_meV_per_atom": 0, "magnetic_order": "none"}, "notes_on_the_results": {"notes": ["Part of Sc 3d lies far down, among the s bands, which pull its lower mark down to −4.4 eV, so that isn't given as a value.", "The highest energy at which Rb 4p holds most of the states is −12.00 eV, and the next band begins 1.80 eV above that.", "The remaining notes are on the crystal's structure and ground state.", "Spin–orbit coupling narrows the gap in r²SCAN+rVV10 little, if at all. In our tests on such compounds of Pb, Bi or Po, that gap was typically 20 to 30% narrower than HSE06's, which may itself be too wide."]}, "run_times": {"this_property": ["Our DFT code, r²SCAN+rVV10 single point with density of states (12 atoms, 4×4×4 k-mesh, 9×9×9 k-mesh for the density of states): 59 s on 16 vCPUs (Intel Xeon)."]}}